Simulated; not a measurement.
{"formula": "RuZn8", "space_group": "I4/mmm", "property": "electric field gradients and quadrupole couplings", "method": {"name": "r²SCAN", "program": "dft", "known_error": "In our tests on 74 crystals, none a known magnet or with a U, 83 quadrupole couplings lay typically 10% from the measured ones, but small ones can be far off, and in four salts with nearly degenerate d orbitals Fe's Mössbauer splittings were mostly 1.6 to 3 times too large."}, "notes": ["The gradients are for atoms at rest. Vzz is the tensor's principal value of largest size. A coupling is the size of eQVzz/h, for the isotope's tabulated quadrupole moment Q (Stone, IAEA, INDC(NDS)-0833, 2021). A site's number counts its element's sites in the structure's order.", "The gradients are those of the magnetic state, whose order, uneven filling of the orbitals or slight distortion can give a site a gradient or an asymmetry that the structure's symmetry forbids. Where it makes a site's atoms differ, the largest is given. An NQR line leaves out the hyperfine field of that order, which would split it."], "caution": "Some of these results are doubtful; see the notes after them.", "values": {"sites": {"Ru": {"Vzz_1e21_V_per_m2": 6.01, "asymmetry": 0.0, "isotope": "101Ru", "quadrupole_coupling_size_MHz": 66.9, "highest_NQR_line_MHz": 20.1}, "Zn1": {"Vzz_1e21_V_per_m2": 2.21, "asymmetry": 0.12, "Vzz_axis": "at right angles to c", "isotope": "67Zn", "quadrupole_coupling_size_MHz": 6.51, "highest_NQR_line_MHz": 1.95}, "Zn2": {"Vzz_1e21_V_per_m2": 2.18, "asymmetry": 0.93, "Vzz_axis": "along c", "isotope": "67Zn", "quadrupole_coupling_size_MHz": 6.44, "highest_NQR_line_MHz": 1.72}}}, "structure": {"cell": {"a": 8.309, "c": 3.592}, "sites": [["Ru", "2a", 0, 0, 0], ["Zn", "8h", 0.3343, 0.3343, 0], ["Zn", "8i", 0.3322, 0, 0]], "relaxed_in": "r²SCAN", "starting_structure": "a calculated one from the Alexandria database"}, "ground_state": {"method": "r²SCAN", "program": "dft", "energy_above_hull_meV_per_atom": 98, "magnetic_order": "antiferromagnetic", "kind_of_order_is_decided_in_this_method": false}, "notes_on_the_results": {"notes": ["At Ru, a coarser mesh of k-points may change the gradient by up to a quarter, or by 0.04 × 10²¹ V/m² where it is small.", "Where the asymmetry is near 1, Vzz's sign and axis say little.", "The remaining notes are on the crystal's structure and ground state.", "The magnetic order is undecided, since the lowest states are too close to rank with confidence. DFT often gives a metal weak moments that the real one lacks, so this one's may not be real.", "The ground state leaves out spin–orbit coupling, which is strong on Ru, and can change or remove the moments, and with them the order and any gap."]}, "run_times": {"this_property": ["r²SCAN single point with electric field gradients, 2 runs (18 atoms, spin-polarised): 42 s (350 k-points) and 2.5 min (792 k-points) on 16 vCPUs (Intel Xeon)."]}}